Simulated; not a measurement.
{"formula": "LiLa(CN2)2", "space_group": "P2_1/m", "property": "phonon spectrum", "method": {"name": "harmonic phonons by finite displacements in r²SCAN", "program": "The DFT code for the forces and phonopy 4.13 for the interpolation, with our own scripts for the force constants and sums", "known_error": "In our tests of r²SCAN on insulators without moments, the highest optical frequency at Γ, without any longitudinal shift, was typically 1.3% from the measured one (91 crystals) and the entropy at 298 K 1.2% (62), with nine in ten within about 6 and 4%, but one soft polar mode was 30% too low."}, "notes": ["The force constants are from frozen waves at 10 distinct wavevectors, on a superlattice that is at least 13 Å across.", "The LO–TO splitting is from Born charges and ε∞ found by perturbation theory with r²SCAN.", "The optical frequencies at Γ are without the shift of the longitudinal modes.", "The sums over the modes are given whether or not the crystal survives to each temperature, and leave out anharmonicity and thermal expansion.", "An instability between the calculated wavevectors could be missed, as could a weak one to a uniform strain.", "The Debye temperature is that of a Debye spectrum with the same mean frequency, and can lie far from the usual one, which rests on the sound waves.", "The dispersion's lines are in the reciprocal axes of the conventional cell, and run from Γ up to the wave that doubles the primitive cell. A point with * is interpolated, which is least sure for the lowest branches, and can make a real mode imaginary. At ζ = 0 the longitudinal modes have their shift for that direction.", "Wavevectors q are in the reciprocal axes of the conventional cell.", "The remaining notes are on the crystal's structure and ground state.", "The gap in r²SCAN is typically 20 to 30% too narrow, by our tests."], "values": {"has_imaginary_modes": false, "highest_frequency_cm-1": 2201, "optical_frequencies_at_gamma_cm-1": [67, 76, 141, 146, 150, 164, 168, 177, 180, 191, 218, 223, 234, 234, 244, 245, 253, 261, 284, 292, 307, 316, 368, 383, 385, 388, 394, 438, 454, 651, 655, 661, 665, 667, 676, 681, 684, 1300, 1310, 1318, 1326, 2017, 2054, 2054, 2153], "highest_longitudinal_frequency_at_gamma_cm-1": 2201, "frequencies_at_zone_boundary_cm-1": {"q = (0, 0, 1/2)": [30, 35, 50, 61, 106, 109, 148, 155, 165, 167, 177, 208, 210, 213, 225, 229, 231, 234, 258, 258, 264, 284, 288, 312, 336, 372, 385, 390, 393, 394, 457, 466, 651, 655, 660, 665, 676, 676, 681, 684, 1301, 1310, 1319, 1326, 2024, 2046, 2089, 2201], "q = (1/2, 0, 0)": [49, 54, 85, 108, 138, 144, 146, 166, 166, 174, 185, 190, 198, 210, 217, 227, 234, 243, 248, 262, 267, 280, 290, 292, 332, 347, 386, 393, 393, 433, 438, 451, 652, 660, 664, 667, 673, 674, 676, 685, 1301, 1307, 1321, 1322, 2024, 2068, 2108, 2185], "q = (1/2, 0, 1/2)": [57, 79, 92, 98, 127, 145, 161, 164, 165, 186, 188, 191, 197, 217, 222, 222, 223, 228, 252, 259, 264, 269, 299, 301, 337, 342, 386, 393, 395, 432, 443, 446, 652, 660, 665, 667, 673, 674, 675, 688, 1301, 1307, 1321, 1322, 2043, 2061, 2079, 2190], "q = (1/2, 1/2, 0)": [78, 78, 107, 107, 147, 147, 162, 162, 185, 185, 193, 193, 199, 199, 225, 225, 256, 256, 263, 263, 284, 284, 320, 320, 371, 371, 379, 379, 403, 403, 440, 440, 659, 659, 660, 660, 678, 678, 687, 687, 1303, 1303, 1320, 1320, 2037, 2037, 2051, 2051], "q = (1/2, 1/2, 1/2)": [79, 79, 108, 108, 141, 141, 169, 169, 177, 177, 188, 188, 200, 200, 223, 223, 251, 251, 264, 264, 297, 297, 332, 332, 357, 357, 380, 380, 403, 403, 440, 440, 658, 658, 660, 660, 678, 678, 687, 687, 1303, 1303, 1320, 1320, 2037, 2037, 2052, 2052], "q = (0, 1/2, 0)": [96, 96, 107, 107, 155, 155, 185, 185, 191, 191, 203, 203, 215, 215, 243, 243, 246, 246, 260, 260, 273, 273, 314, 314, 341, 341, 378, 378, 402, 402, 435, 435, 660, 660, 666, 666, 680, 680, 683, 683, 1303, 1303, 1321, 1321, 2036, 2036, 2047, 2047], "q = (0, 1/2, 1/2)": [96, 96, 104, 104, 153, 153, 179, 179, 188, 188, 199, 199, 218, 218, 233, 233, 257, 257, 272, 272, 294, 294, 299, 299, 334, 334, 380, 380, 401, 401, 436, 436, 660, 660, 667, 667, 678, 678, 685, 685, 1303, 1303, 1321, 1321, 2038, 2038, 2046, 2046]}, "dispersion_cm-1": {"(ζ, 0, 0)": {"ζ = 0": [0, 0, 0, 67, 76, 144, 146, 150, 164, 168, 177, 180, 191, 223, 234, 234, 244, 245, 253, 261, 284, 288, 293, 310, 316, 369, 383, 385, 394, 425, 442, 454, 651, 659, 661, 665, 668, 676, 681, 684, 1300, 1310, 1319, 1326, 2017, 2054, 2138, 2181], "ζ = 1/4*": [37, 37, 71, 75, 112, 138, 153, 154, 168, 169, 182, 184, 192, 218, 223, 230, 240, 243, 243, 263, 285, 286, 293, 302, 318, 361, 386, 389, 393, 430, 437, 453, 651, 661, 663, 666, 668, 676, 680, 685, 1301, 1308, 1319, 1326, 2020, 2059, 2126, 2182], "ζ = 1/2": [49, 54, 85, 108, 138, 144, 146, 166, 166, 174, 185, 190, 198, 210, 217, 227, 234, 243, 248, 262, 267, 280, 290, 292, 332, 347, 386, 393, 393, 433, 438, 451, 652, 660, 664, 667, 673, 674, 676, 685, 1301, 1307, 1321, 1322, 2024, 2068, 2108, 2185]}, "(0, ζ, 0)": {"ζ = 0": [0, 0, 0, 67, 76, 141, 148, 150, 164, 168, 177, 191, 217, 218, 223, 234, 234, 244, 250, 253, 284, 292, 307, 309, 316, 368, 383, 388, 394, 433, 438, 454, 655, 656, 661, 667, 676, 679, 681, 684, 1300, 1310, 1319, 1326, 2017, 2054, 2054, 2153], "ζ = 1/4*": [49, 65, 92, 123, 132, 135, 150, 158, 166, 188, 203, 203, 214, 219, 228, 229, 240, 251, 258, 261, 271, 296, 300, 310, 320, 362, 378, 384, 394, 426, 434, 445, 658, 659, 660, 673, 677, 680, 682, 683, 1299, 1308, 1319, 1326, 2019, 2046, 2047, 2105], "ζ = 1/2": [96, 96, 107, 107, 155, 155, 185, 185, 191, 191, 203, 203, 215, 215, 243, 243, 246, 246, 260, 260, 273, 273, 314, 314, 341, 341, 378, 378, 402, 402, 435, 435, 660, 660, 666, 666, 680, 680, 683, 683, 1303, 1303, 1321, 1321, 2036, 2036, 2047, 2047]}, "(0, 0, ζ)": {"ζ = 0": [0, 0, 0, 67, 76, 141, 146, 150, 164, 168, 180, 191, 210, 223, 234, 234, 242, 244, 245, 253, 261, 284, 297, 316, 326, 382, 383, 385, 391, 394, 454, 468, 651, 655, 661, 665, 676, 676, 681, 684, 1301, 1310, 1319, 1326, 2017, 2054, 2088, 2201], "ζ = 1/4*": [19, 21, 55, 61, 71, 139, 146, 150, 165, 167, 178, 195, 211, 224, 225, 233, 235, 236, 253, 260, 261, 281, 295, 312, 333, 375, 385, 389, 392, 394, 456, 467, 651, 655, 661, 665, 676, 676, 681, 684, 1301, 1310, 1319, 1326, 2020, 2051, 2089, 2201], "ζ = 1/2": [30, 35, 50, 61, 106, 109, 148, 155, 165, 167, 177, 208, 210, 213, 225, 229, 231, 234, 258, 258, 264, 284, 288, 312, 336, 372, 385, 390, 393, 394, 457, 466, 651, 655, 660, 665, 676, 676, 681, 684, 1301, 1310, 1319, 1326, 2024, 2046, 2089, 2201]}}, "density_of_states": {"bin_width_cm-1": 200, "percent_of_modes": [25, 35, 7, 17, 0, 0, 8, 0, 0, 0, 8]}, "mean_frequency_cm-1": 558, "mean_frequency_by_element_cm-1": {"Li": 378, "La": 127, "C": 857, "N": 560}, "debye_temperature_of_the_mean_frequency_K": 1070, "widest_gap_cm-1": 690, "branch_groups": [{"branches": 32, "range_cm-1": [0, 468], "kinetic_energy_percent": {"N": 50, "La": 19, "Li": 19, "C": 12}}, {"branches": 8, "range_cm-1": [651, 688], "kinetic_energy_percent": {"C": 66, "N": 34}}, {"branches": 2, "range_cm-1": [1299, 1310], "kinetic_energy_percent": {"N": 100}}, {"branches": 2, "range_cm-1": [1318, 1327], "kinetic_energy_percent": {"N": 100}}, {"branches": 4, "range_cm-1": [2017, 2201], "kinetic_energy_percent": {"C": 71, "N": 29}}], "zero_point_energy_meV_per_atom": 103.7, "vibrational_free_energy_meV_per_atom": {"50 K": 104, "100 K": 102, "200 K": 94, "298 K": 79, "600 K": 2, "1000 K": -150}, "vibrational_entropy_J_per_K_mol_atoms": {"50 K": 1.1, "100 K": 4.3, "200 K": 11.5, "298 K": 17.5, "600 K": 30.6, "1000 K": 41.8}, "isochoric_heat_capacity_J_per_K_mol_atoms": {"50 K": 2.4, "100 K": 7.3, "200 K": 13.5, "298 K": 16.6, "600 K": 20.8, "1000 K": 22.9}, "isochoric_specific_heat_at_298_K_J_per_g_K": 0.588, "mean_on_site_force_constant_N_per_m": {"Li": 62, "La": 167, "C": 866, "N": 486}, "rms_displacement_along_one_axis_at_298_K_Å": {"Li": 0.12, "La": 0.082, "C": 0.092, "N": 0.105}, "rms_displacement_along_one_axis_at_0_K_Å": {"Li": 0.085, "La": 0.034, "C": 0.058, "N": 0.064}, "rms_displacement_by_axis_at_298_K_Å": {"Li": {"a": 0.121, "b": 0.124, "c": 0.112}, "La": {"a": 0.089, "b": 0.076, "c": 0.079}, "C": {"a": 0.095, "b": 0.096, "c": 0.085}, "N": {"a": 0.107, "b": 0.115, "c": 0.093}}}, "structure": {"cell": {"a": 5.428, "b": 3.783, "c": 10.151, "beta": 101.09}, "sites": [["Li", "2e", 0.0952, 0.25, 0.3549], ["La", "2e", 0.5189, 0.25, 0.8062], ["C", "2e", 0.7201, 0.25, 0.4727], ["C", "2e", 0.9253, 0.25, 0.11], ["N", "2e", 0.1494, 0.25, 0.1597], ["N", "2e", 0.6982, 0.25, 0.066], ["N", "2e", 0.7061, 0.25, 0.3493], ["N", "2e", 0.7461, 0.25, 0.5945]], "relaxed_in": "r²SCAN", "starting_structure": "a calculated one from the Materials Project"}, "ground_state": {"method": "r²SCAN", "program": "dft", "energy_above_hull_meV_per_atom": 0, "magnetic_order": "none"}, "notes_on_the_results": {"notes": ["The zone's boundary is listed only where a wave doubles the cell. The softest mode there has 69% of its kinetic energy on La and 23% on N, and moves the atoms mostly along a."]}, "run_times": {"this_property": ["r²SCAN single point, 33 runs (16 atoms, 64 k-points): 12 to 19 s each on 4 vCPUs (AMD EPYC), summing to 9.0 min.", "r²SCAN single point, 144 runs: from 7 s (32 atoms, 32 k-points) to 28 s (64 atoms, 16 k-points) on 16 vCPUs, summing to 34 min.", "r²SCAN DFPT permittivity and Born charges with their ground state (16 atoms, 48 k-points, further k-points of its own for the field's response): 40 s on 4 vCPUs (Intel Xeon 6975P-C).", "phonopy, phonon spectrum and thermal properties from given force constants (16 atoms): 5 s on 4 vCPUs (AMD EPYC).", "phonopy, phonon density of states from given force constants (16 atoms): 3 s on 4 vCPUs (AMD EPYC).", "phonopy, phonon dispersion from given force constants (16 atoms): 1 s on 4 vCPUs (AMD EPYC).", "Together these used 9.7 vCPU-hours."]}}